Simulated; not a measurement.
{"formula": "YMgInS4", "space_group": "Imma", "property": "point defect", "of": {"defect": "Tb on Y's site"}, "method": {"name": "r²SCAN supercell at one k-point, searched from several starting structures in PBEsol, corrected for its size, and set against HSE06's band edges, with the 4f electrons of Tb held in the core, as many as Tb³⁺ has", "program": "VASP 6.6.1, with our DFT code for the band edges and the permittivity, and pydefect 0.10.1 for the correction", "known_error": "This sort of defect wasn't checked systematically, but donors' levels deeper than 0.1 eV were 0.4 eV from measured ones on average, and anion vacancies' 0.6 eV; any level at which the 4f shell of Tb gains or loses an electron is missing, and so is any charge that needs one, and localised holes were up to 0.8 eV too deep; formation energies were 0.5 eV off for Schottky and Frenkel pairs, nearly all in halides, and a like calculation of neutral oxygen vacancies was 0.8 eV off."}, "notes": ["Charges from +2 to −2 were calculated, in a supercell of 56 atoms whose images lie 11.0 Å apart. There, at one mean-value k-point, away from Γ, VASP relaxed 16 defect structures with PBEsol, and then, with r²SCAN, the best at each charge that the defect held. A relaxation stops, often at its first step in the second functional, once it is predicted to gain under 4 meV more in the first or 8 meV in the second, and that gain is counted. One that runs out of steps may have up to 50 meV left. The size correction (after Kumagai and Oba) uses a static permittivity of 12.4 to 12.7 by axis.", "The 4f electrons of Tb are held in the core, so any band edge, level or trapping that they would bring is left out.", "The remaining notes are on the crystal's structure and ground state.", "The gap in r²SCAN is typically 20 to 30% too narrow, by our tests."], "caution": "Some of these results are doubtful; see the notes after them.", "structure": {"cell": {"a": 7.718, "b": 7.772, "c": 10.917}, "sites": [["Y", "4a", 0, 0, 0], ["Mg", "4c", 0.25, 0.25, 0.25], ["In", "4e", 0, 0.25, 0.6317], ["S", "8h", 0, 0.0213, 0.2485], ["S", "8i", 0.2446, 0.25, 0.0089]], "relaxed_in": "r²SCAN", "starting_structure": "a calculated one from the Alexandria database"}, "values": {"host_band_gap_eV": 1.72, "stable_charges": [1, 0], "transition_levels": [{"charges": "+1/0", "above_valence_band_eV": 0.1, "below_conduction_band_eV": 1.62, "kind": "hole localised at the defect"}], "formation_energy_with_fermi_level_at_valence_band_top_eV": {"+1": -0.03, "0": 0.07}, "formation_energy_with_fermi_level_in_mid_gap_eV": 0.07, "growth_for_these_energies": {"favours_the_defect": "most", "chemical_potentials_from_elements_at_0_K_eV": {"Tb": -5.96, "Y": -5.96}, "in_equilibrium_with": ["the phases into which the crystal would decompose, in its place", "solid Y₂S₃ (structure by analogy)", "solid Tb₂S₃ from the Materials Project"]}, "unpaired_electrons_outside_4f_shells": {"+1": 1, "0": 0}}, "ground_state": {"method": "r²SCAN", "program": "our DFT code", "energy_above_hull_meV_per_atom": 28, "magnetic_order": "none"}, "notes_on_the_results": {"notes": ["Aligned by the mean electrostatic potential, HSE06's valence-band top lies 0.41 eV below r²SCAN's, and its conduction-band bottom 0.10 eV above r²SCAN's, whose gap is 1.21 eV with the supercell's settings. Unless it is said below, a deep level stays put while those edges move, so its depth changes by that edge's shift.", "At the level (+1/0) the hole is localised on a pair of S that were 3.86 Å apart. Its energy is taken from the orbital that it empties, in the distorted cell with that orbital filled, since r²SCAN would spread it out, and moves with the valence-band top from r²SCAN to HSE06.", "At a charge of 0, it has 6 S at 2.72 Å, where Y had 6 S at 2.71 Å. At a charge of +1 the defect has the localised hole. It is shared by two S, which close from 3.86 to 3.33 Å and hold 47% and 30% of its orbital.", "These energies put the crystal 28 meV per atom above its competing phases of other formulas, which is within the functional's error, so it is taken as level with them, which narrows the chemical potentials' range or fixes them.", "These further numbers aren't settled. The distortion that traps the hole costs 0.82 eV, so that its light would peak at 0.80 eV.", "With the Fermi level at the valence-band top, the formation energy is 1.19 eV at a charge of +2. By these runs that charge is never stable, and in a larger cell the defect may not keep it.", "With the Fermi level less than 0.03 eV above the valence-band top its energy is below zero, so it would form until it had pushed the Fermi level back.", "The level (+1/0) lies so near the valence-band top that the charge +1 may not be stable. An electron that might trap itself beside it wasn't sought. Only the nearest neighbours are listed, so longer bonds may be left out."]}, "run_times": {"this_property": ["Our DFT code, r²SCAN single point (14 atoms, 3×3×3 k-mesh): 11 s on 4 vCPUs (Intel Xeon).", "Our DFT code, HSE06 single point (14 atoms, 48 k-points): 53 s on 16 vCPUs (Intel Xeon).", "Our DFT code, r²SCAN single point with band energies (14 atoms, 4×4×4 k-mesh, bands at 4 k-points): 18 s on 4 vCPUs (Intel Xeon).", "Our DFT code, r²SCAN DFPT Γ-point phonons, permittivity and Born charges with their ground state (14 atoms, 4×4×4 k-mesh, 5×5×5 k-mesh for the density and further k-points of its own for the field's response): 68 s on 16 vCPUs (AMD EPYC).", "pydefect, finite-size charge corrections, 18 runs: 2 to 3 s each on 4 vCPUs (Intel Xeon), summing to 37 s.", "Its runs, timed or not, include those on the perfect crystal, and any on an element, but not those behind its hull of competing phases."]}}